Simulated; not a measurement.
{"formula": "Nd3Te4", "space_group": "I-43d", "property": "relaxed structure and ground state", "method": {"name": "RPBE", "program": "our DFT code", "in_general": "The crystal is relaxed with density functional theory in our DFT code, a plane-wave PAW code, using RPBE, a GGA functional, with spin. DFT starts from a learned potential's guess (PET-MAD or PET-OMat) where that lies near the starting structure, and from the starting structure too where the guess goes far. A few collinear magnetic orders are tried wherever a moment survives, and the relaxation keeps the starting symmetry unless such an order lowers it. All this is at 0 K, for perfectly ordered crystals, without zero-point energy, spin–orbit coupling, a Hubbard U or long-range dispersion forces.", "caveats": ["Holding 4f in the core can leave false steps in formation energy against La and Lu, which keep it in the valence. We haven't measured them in RPBE. A frozen 4f shell overstates the lanthanides' contraction. In our r²SCAN tests against measured cells, insulators' volumes were typically 2% too large with Pr or Nd and 1 to 2% too small with Dy to Tm, against 0.5% too large with Y, La or Lu.", "Our PAW files hold the 4f electrons of Nd in the core, as those of a trivalent ion, so its 4f moments and levels are left out unless a method treats that shell by name."]}, "notes": ["Nd is calculated as trivalent, with its 4f electrons held in the core, so their moment and levels are left out. Its PAW file is pslibrary's, regenerated by Quantum ESPRESSO 7.5's atomic code with an added f projector that was set by agreement with VASP.", "Holding 4f in the core can leave false steps in formation energy against La and Lu, which keep it in the valence. We haven't measured them in RPBE. A frozen 4f shell overstates the lanthanides' contraction. In our r²SCAN tests against measured cells, insulators' volumes were typically 2% too large with Pr or Nd and 1 to 2% too small with Dy to Tm, against 0.5% too large with Y, La or Lu."], "values": {"volume_Å3_per_atom": 32.06, "density_g_per_cm3": 6.98, "formation_energy_eV_per_atom": -1.387, "band_gap_eV": 0.0, "magnetic_order_without_4f_moments": "none"}, "structure": {"cell": {"a": 9.647}, "sites": [["Nd", "12a", 0.375, 0, 0.25], ["Te", "16c", 0.0742, 0.0742, 0.0742]], "relaxed_in": "RPBE", "starting_structure": "a measured one from the Crystallography Open Database", "before_relaxation": {"space_group": "I-43d", "cell": {"a": 9.43}, "sites": [["Nd", "12a", 0.375, 0, 0.25], ["Te", "16c", 0.083, 0.083, 0.083]]}}, "measured": ["Measured at an unlisted temperature: a = 9.430 Å (Inorganic Materials (USSR) 2, 1506, 1966; COD 1539507). The relaxed volume is 7.1% larger. In the measured cell, the relaxed fractional coordinates put every atom within 0.15 Å of its measured place."], "notes_on_the_results": {"notes": ["Relaxed Nd₃Te₄: space group I-43d, 14 atoms in the primitive cell, 32.06 Å³ per atom, 6.98 g/cm³", "Neighbours: Nd has 8 Te (4 at 3.25 and 4 at 3.44 Å). Te has 6 Nd (3 at 3.25 and 3 at 3.44 Å).", "Formation energy: −1.387 eV per atom, from double hcp Nd (space group P6_3/mmc) and trigonal Te (space group P3_121).", "Magnetism: no moments. No lower state came from starting with parallel or opposed spins. Nd's 4f moment is left out, since its 4f electrons are held in the core.", "Band gap (RPBE): none, so it is a metal. The density of states at the Fermi level, averaged over about 0.1 eV, is 0.77 per eV per atom."]}, "run_times": {"this_calculation": ["Our DFT code, RPBE single point, 9 runs (14 atoms): from 10 s (5×5×5 k-mesh, light settings) to 1.8 min (5×5×5 k-mesh, spin-polarised, light settings) on 4 vCPUs, summing to 6.5 min.", "Our DFT code, RPBE single point, 3 runs (spin-polarised, light settings): from 76 s (14 atoms, 5×5×5 k-mesh) to 2.4 min (28 atoms, 54 k-points) on 16 vCPUs, summing to 5.0 min.", "Our DFT code, RPBE relaxation (14 atoms, 5×5×5 k-mesh, 5 steps): 2.1 min on 4 vCPUs (Intel Xeon).", "Our DFT code, RPBE single point with band energies (14 atoms, 5×5×5 k-mesh, bands at 29 k-points): 62 s on 4 vCPUs (Intel Xeon).", "Together these used 2.0 vCPU-hours."]}}